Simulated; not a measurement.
{"compound": "Zn4(C4H10NO)4(Me)4", "formula": "C20H52N4O4Zn4", "g_per_mol": 674.2, "ligands_with_charges_guessed_from_their_bond_lengths": {"C4H10NO": "CCN([O-])CC, bound by 1 N and 1 O to 3 metal atoms", "Me": "[CH3-], bound by 1 C"}, "crystal": "The start is a measured structure (at 198 K, Ullrich et al., 2011, doi:10.1039/c0dt01100b; COD 7014730). As it's used here, it's in P2_1/c and is made of molecules, with 4 C20H52N4O4Zn4 in a primitive cell.", "method": "Plane-wave PAW DFT in VASP 6.6.1, at 520 eV, without spin–orbit coupling. rev-vdW-DF2 relaxed the crystal, with its cell and in its starting symmetry unless a mode at Γ proved clearly unstable, and the free molecule. r²SCAN-D4, r²SCAN+rVV10 and, in all but the dearest crystals, PBE0-D4 are single points on those structures. The compound is taken to stay this crystal and to evaporate whole: melting, other crystal forms, the loss of a ligand and decomposition weren't calculated, so a value doesn't show that it can be sublimed. Each molecule is in a cube that keeps it over 9 Å from its images, with a dipole correction. The crystal's k-mesh is 2×1×1 for its energies, in a primitive cell of 9.0×17.2×19.2 Å, and repeats over at least 10.5 Å for its relaxation. PBE0's exact exchange is cut off at 7 Å in both phases. No other size of molecule was tried in the vapour. Its vibrations weren't calculated, so it has no vapour pressure, and the crystal's stability is untested.", "known_errors": ["In a check against measurements, rev-vdW-DF2 met our marks for enthalpies and temperatures, but missed our mark for changes between like compounds. They're mostly halides, carbonyls, cyclopentadienyls and β-diketonates, with no amide or alkoxide. Some vibrations, single points and gases' shapes were redone after its first scores.", "On 69 measured crystals the enthalpy's mean error was 13% in rev-vdW-DF2, 13% in r²SCAN-D4, 19% in r²SCAN+rVV10 and 11% in PBE0-D4, with biases of +8%, +3%, +17% and +3%. Part of that is the measurements', as two of one compound differ by 13% on average, in the 39 that have several. In rev-vdW-DF2 the change between 92 like pairs was off by 14 kJ/mol (81% of its mean size), with the right sign in 40 of the 53 changes of 10 kJ/mol or more.", "On 29, the kelvins at which a measured pressure is reached were off by 8%, 12%, 8% and 12%, in that order of methods, and the pressures by a mean 1.0, 1.6, 1.0 and 1.7 powers of ten. For the 16 metal-organics, hypothetical packings included, log10 of the calculated pressure over the measured one averaged +1.2, +1.9, +0.1 and +2.4, and 9 M(acac)3's entropies of sublimation were 12 to 20% too high, which r²SCAN+rVV10's high enthalpies offset.", "Hypothetical packings were off by 24% in 25 enthalpies and 15% in 6 temperatures, in rev-vdW-DF2. The worst temperature, ZrBr4's, was off by -44%.", "A second DFT program, our DFT code, repeated 44 early crystals' static energies on the same structures. It differed by a mean 1.5% in r²SCAN+rVV10, but was always lower in rev-vdW-DF2: by 4 to 7% for compounds with carbon, and by up to 18% for halides.", "In small crystals, 680 eV (six tested) or finer grids (five) moved the static energies by 0.6% at most. Another 3 Å on the least vacuum and the mesh's least repeat (eleven) moved them by up to 0.3%, or 2% in SbI3. A larger cell for the vibrations moved six crystals' entropies by up to 1.6%, and their lowest optical modes by up to 7%, but in 39 whose first cell had forces of over 0.04 eV/Å it moved the entropy by up to 6%, and in 17 of those a low mode by 10 to 58%. ", "For a random 30 early molecules of over 35 atoms, a longer search of the gas's shapes, from another seed, gained at most 0.6 kJ/mol (0.3% of the static energy). "], "spin": {"net_unpaired_electrons": "0", "about": "No other spin of the crystal's own molecule was calculated. The monomer's spin was chosen separately."}, "sublimation": [{"change": "Zn4(C4H10NO)4(Me)4, crystal → Zn4(C4H10NO)4(Me)4, gas", "static_energy_kJ_per_mol": {"rev-vdW-DF2": 162.6, "r²SCAN-D4": 143.0, "r²SCAN+rVV10": 167.5, "PBE0-D4": 135.0, "range": "32.5 kJ/mol, 21% of their mean size"}, "enthalpy_at_298_K_kJ_per_mol_guessed_as_2RT_less": {"rev-vdW-DF2": 157.6, "r²SCAN-D4": 138.0, "r²SCAN+rVV10": 162.5, "PBE0-D4": 130.1, "range": "32.4 kJ/mol, 22% of their mean size"}}, {"change": "1/4 Zn4(C4H10NO)4(Me)4, crystal → ZnC5H13NO (the monomer), gas", "static_energy_kJ_per_mol": {"rev-vdW-DF2": 134.8, "r²SCAN-D4": 150.3, "r²SCAN+rVV10": 161.3, "PBE0-D4": 144.6, "range": "26.5 kJ/mol, 18% of their mean size"}, "enthalpy_at_298_K_kJ_per_mol_guessed_as_2RT_less": {"rev-vdW-DF2": 129.8, "r²SCAN-D4": 145.3, "r²SCAN+rVV10": 156.3, "PBE0-D4": 139.7, "range": "26.5 kJ/mol, 19% of their mean size"}}], "parts_of_the_first_static_energy_kJ_per_mol": {"parting_the_rigid_molecules_in_rev-vdW-DF2": 171.0, "their_relaxing_in_the_gas_in_rev-vdW-DF2": -8.4, "the_D4_term_of_r²SCAN-D4": 99.0, "the_D4_term_of_PBE0-D4": 154.6}, "in_rev-vdW-DF2": {"mean_bonds_Å": {"measured": {"Zn–O": 2.048, "Zn–C": 1.982, "Zn–N": 2.144}, "relaxed_crystal": {"Zn–O": 2.071, "Zn–C": 1.98, "Zn–N": 2.155}, "gas": {"Zn–O": 2.071, "Zn–C": 1.975, "Zn–N": 2.158}}, "crystal": {"density_g_per_cm3": 1.536, "short_contacts_between_molecules_Å": {"O···H": 2.38, "H···H": 2.14, "C···H": 2.79, "Zn···C": 3.84}, "space_group": "P2_1/c", "hall_symbol": "-P 2ybc", "cell_Å_and_degrees": [9.046, 17.209, 19.197, 90.0, 102.722, 90.0], "fractional_sites": "Zn 0.0563 0.6654 0.5867; Zn 0.8544 0.8249 0.6066; Zn 0.8436 0.6595 0.7079; Zn 0.2101 0.7711 0.7386; O 0.8403 0.7142 0.5656; O 0.0504 0.6243 0.6871; O 0.8772 0.7772 0.7078; O 0.1629 0.7677 0.6277; N 0.0831 0.8346 0.5910; N 0.7396 0.6655 0.5967; N 0.1895 0.6458 0.7381; N 0.9995 0.8101 0.7619; C 0.0016 0.8916 0.4686; C 0.3288 0.9120 0.6042; C 0.5125 0.7220 0.5087; C 0.6175 0.5344 0.5805; C 0.3192 0.6271 0.8664; C 0.3245 0.5293 0.6981; C 0.8426 0.8066 0.8578; C 0.0931 0.9404 0.8110; C 0.0767 0.8235 0.5137; C 0.1704 0.9055 0.6188; C 0.5902 0.7054 0.5861; C 0.7293 0.5901 0.5582; C 0.1855 0.6057 0.8062; C 0.3200 0.6169 0.7093; C 0.9843 0.7808 0.8333; C 0.9748 0.8955 0.7578; C 0.1293 0.6009 0.5161; C 0.7185 0.9148 0.5779; C 0.7521 0.6037 0.7784; C 0.4087 0.8153 0.7869; H 0.8909 0.9056 0.4804; H 0.9812 0.8758 0.4118; H 0.0728 0.9441 0.4766; H 0.3956 0.8595 0.6225; H 0.3866 0.9621 0.6342; H 0.3284 0.9219 0.5475; H 0.5872 0.7552 0.4816; H 0.4769 0.6685 0.4782; H 0.4099 0.7567 0.5081; H 0.6387 0.5298 0.6390; H 0.6324 0.4762 0.5593; H 0.4990 0.5522 0.5600; H 0.4280 0.6061 0.8568; H 0.3043 0.5999 0.9163; H 0.3279 0.6905 0.8744; H 0.3560 0.4969 0.7487; H 0.4095 0.5154 0.6669; H 0.2139 0.5084 0.6679; H 0.8487 0.8676 0.8754; H 0.8287 0.7711 0.9037; H 0.7410 0.7988 0.8149; H 0.0897 0.9268 0.8667; H 0.0698 0.0029 0.8029; H 0.2080 0.9280 0.8037; H 0.0105 0.7702 0.4976; H 0.1924 0.8128 0.5059; H 0.1793 0.9059 0.6769; H 0.0993 0.9557 0.5968; H 0.6101 0.7600 0.6170; H 0.5185 0.6689 0.6124; H 0.8439 0.5646 0.5707; H 0.7005 0.6014 0.5000; H 0.1794 0.5423 0.7972; H 0.0782 0.6224 0.8198; H 0.4235 0.6377 0.7462; H 0.3140 0.6479 0.6584; H 0.0886 0.7983 0.8718; H 0.9858 0.7171 0.8293; H 0.8589 0.9071 0.7646; H 0.9768 0.9133 0.7030; H 0.1949 0.6359 0.4853; H 0.0338 0.5739 0.4781; H 0.2033 0.5534 0.5422; H 0.6395 0.9066 0.5257; H 0.7849 0.9678 0.5741; H 0.6499 0.9261 0.6177; H 0.8333 0.5625 0.8101; H 0.6525 0.5693 0.7520; H 0.7149 0.6439 0.8160; H 0.5005 0.7765 0.7786; H 0.4210 0.8222 0.8450; H 0.4291 0.8727 0.7651"}, "gas": {"Zn4(C4H10NO)4(Me)4": {"search": "The learned potential OrbMol-v2 relaxed 40 shaken starts, with any groups turned, and no other isomer tried. DFT relaxed the shape that it has in the crystal's start, and the potential's lowest. They ended within 0.3 kJ/mol.", "ligand_atoms_at_bonding_distance": "Zn has 1 C and 3 O; Zn has 1 C and 1 N and 2 O (×2); Zn has 1 C and 2 N and 1 O", "dipole_D": 1.73, "structure_Å": "Zn -1.051 -1.602 0.851; Zn 1.757 -0.933 -0.879; Zn -1.262 0.593 -1.656; Zn 0.324 1.508 1.586; O -0.042 -1.918 -0.959; O -1.953 0.138 0.242; O 0.742 0.855 -1.221; O 0.527 -0.543 1.700; N 1.799 -1.113 1.280; N -0.874 -1.453 -2.063; N -1.800 1.192 1.238; N 1.135 1.964 -0.370; C 3.059 -3.285 1.318; C 2.823 -0.605 3.557; C 0.363 -3.016 -3.649; C -3.051 -2.003 -3.187; C -2.560 3.545 1.666; C -3.734 0.178 2.575; C 0.877 3.611 -2.309; C 3.222 3.186 0.335; C 1.749 -2.564 1.612; C 2.869 -0.420 2.044; C -0.095 -1.600 -3.322; C -2.092 -2.303 -2.042; C -2.656 2.313 0.776; C -2.286 0.654 2.547; C 0.494 3.205 -0.889; C 2.615 2.057 -0.487; C -1.964 -3.087 1.762; C 3.390 -1.321 -1.918; C -2.272 1.747 -2.900; C 0.820 2.666 3.118; H 3.395 -3.098 0.287; H 2.902 -4.367 1.433; H 3.866 -2.991 2.006; H 1.825 -0.358 3.943; H 3.549 0.077 4.025; H 3.081 -1.628 3.866; H 0.904 -3.452 -2.798; H -0.476 -3.678 -3.910; H 1.045 -2.985 -4.512; H -3.286 -0.930 -3.241; H -3.991 -2.548 -3.017; H -2.654 -2.323 -4.162; H -2.999 3.379 2.660; H -3.109 4.374 1.195; H -1.515 3.860 1.805; H -4.454 1.008 2.537; H -3.909 -0.372 3.512; H -3.933 -0.505 1.738; H 1.908 3.986 -2.379; H 0.206 4.415 -2.645; H 0.759 2.761 -2.996; H 2.967 4.178 -0.066; H 4.318 3.094 0.314; H 2.893 3.145 1.384; H 0.949 -3.001 0.994; H 1.444 -2.680 2.667; H 2.769 0.650 1.810; H 3.830 -0.756 1.621; H 0.774 -0.929 -3.224; H -0.724 -1.182 -4.125; H -2.590 -2.103 -1.080; H -1.785 -3.364 -2.032; H -3.696 1.955 0.687; H -2.332 2.552 -0.247; H -2.109 1.450 3.288; H -1.607 -0.172 2.813; H 0.727 4.002 -0.163; H -0.588 3.031 -0.838; H 2.876 2.145 -1.556; H 3.018 1.089 -0.155; H -1.794 -3.054 2.851; H -1.594 -4.059 1.397; H -3.054 -3.065 1.597; H 3.431 -2.371 -2.251; H 4.305 -1.126 -1.332; H 3.437 -0.686 -2.818; H -3.357 1.593 -2.776; H -2.024 1.518 -3.950; H -2.076 2.822 -2.751; H 0.119 2.535 3.959; H 0.811 3.736 2.851; H 1.827 2.434 3.502"}, "ZnC5H13NO (the monomer)": {"search": "The learned potential OrbMol-v2 relaxed 64 shaken starts, with its groups turned and its ligands swung about the metal. DFT relaxed the shape that it has in the crystal's start, and the potential's lowest. The second ended lower, by 11.0 kJ/mol.", "net_unpaired_electrons": 0, "ligand_atoms_at_bonding_distance": "Zn has 1 C and 1 N and 1 O", "dipole_D": 1.27, "structure_Å": "Zn -0.411 -0.218 -1.056; O 0.920 0.697 -0.202; N 0.428 0.225 1.113; C -1.796 -1.164 -1.973; C 1.834 -1.817 1.000; C -1.121 2.152 1.323; C 1.529 -0.518 1.731; C 0.087 1.421 1.888; H -1.824 -0.880 -3.034; H -2.771 -0.935 -1.521; H -1.624 -2.248 -1.904; H 2.616 -2.379 1.531; H 2.192 -1.616 -0.019; H 0.935 -2.452 0.945; H -1.992 1.480 1.265; H -0.906 2.543 0.319; H -1.389 3.002 1.968; H 1.219 -0.732 2.768; H 2.433 0.127 1.768; H 0.967 2.098 1.927; H -0.126 1.078 2.915"}}}, "run_times": ["r²SCAN single point on a molecule, to choose its spin, in VASP (84 atoms): 90 s on 32 vCPUs (AMD EPYC).", "rev-vdW-DF2 relaxation of a crystal and its cell in VASP (336 atoms): 4,617 s on 32 vCPUs (AMD EPYC).", "single points on a crystal, up to r²SCAN+rVV10, in VASP (336 atoms): 2,134 s on 32 vCPUs (AMD EPYC).", "single points on a crystal, up to PBE0, in VASP (336 atoms): 13,879 s on 32 vCPUs (AMD EPYC).", "rev-vdW-DF2 single point on a molecule in its crystal's shape, in VASP (84 atoms): 170 s on 32 vCPUs (AMD EPYC).", "a search of a molecule's shapes, with the learned potential OrbMol-v2, 3 runs (21 to 84 atoms): 41 to 569 s each on 8 vCPUs (AMD EPYC, Intel Xeon).", "rev-vdW-DF2 relaxation of a molecule in VASP, 2 runs (84 atoms): 538 to 775 s each on 32 vCPUs (AMD EPYC).", "single points on a molecule, up to r²SCAN+rVV10, in VASP (84 atoms): 1,340 s on 32 vCPUs (AMD EPYC).", "single points on a molecule, up to PBE0, in VASP (84 atoms): 938 s on 32 vCPUs (AMD EPYC).", "r²SCAN single point on a molecule, to choose its spin, in VASP (21 atoms): 49 s on 16 vCPUs (AMD EPYC).", "rev-vdW-DF2 relaxation of a molecule in VASP, 2 runs (21 atoms): 302 to 987 s each on 16 vCPUs (AMD EPYC).", "single points on a molecule, up to r²SCAN+rVV10, in VASP (21 atoms): 234 s on 16 vCPUs (AMD EPYC).", "single points on a molecule, up to PBE0, in VASP (21 atoms): 149 s on 16 vCPUs (AMD EPYC)."]}